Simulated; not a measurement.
{"formula": "Ti5MoPt2", "space_group": "I4/mmm", "property": "electric field gradients and quadrupole couplings", "method": {"name": "r²SCAN", "program": "dft", "known_error": "These runs use the DFT code's usual PAW data, as the ground state did."}, "notes": ["The gradients are for atoms at rest. Vzz is the tensor's principal value of largest size. A coupling is the size of eQVzz/h, for the isotope's tabulated quadrupole moment Q (Stone, IAEA, INDC(NDS)-0833, 2021). A site's number counts its element's sites in the structure's order.", "Spin–orbit coupling is left out, which can move the gradients at and beside Pt. In our tests it moved some heavy elements' by next to nothing, and Bi's in Bi₂Se₃ by over half.", "We haven't compared a gradient at Pt with measurement, so the known error doesn't cover it.", "The remaining notes are on the crystal's structure and ground state.", "r²SCAN can give a metal moments that are too large, or that the real one lacks, and can choose the wrong order."], "caution": "Some of these results are doubtful; see the notes after them.", "structure": {"cell": {"a": 4.515, "c": 12.471}, "sites": [["Ti", "2a", 0, 0, 0], ["Ti", "8g", 0, 0.5, 0.1244], ["Mo", "2b", 0, 0, 0.5], ["Pt", "4e", 0, 0, 0.2459]], "relaxed_in": "r²SCAN", "starting_structure": "a calculated one from the Alexandria database"}, "values": {"sites": {"Ti1": {"Vzz_1e21_V_per_m2": 3.18, "asymmetry": 0.03, "isotope": "49Ti", "quadrupole_coupling_size_MHz": 19.0, "highest_NQR_line_MHz": 4.07}, "Ti2": {"Vzz_1e21_V_per_m2": -1.32, "asymmetry": 0.21, "isotope": "49Ti", "quadrupole_coupling_size_MHz": 7.89, "highest_NQR_line_MHz": 1.68}, "Mo": {"Vzz_1e21_V_per_m2": 9.64, "asymmetry": 0.05, "isotope": "95Mo", "quadrupole_coupling_size_MHz": 5.13, "highest_NQR_line_MHz": 1.54}, "Pt": {"Vzz_1e21_V_per_m2": -30.3, "asymmetry": 0.05, "Vzz_axis": "along c"}}}, "ground_state": {"method": "r²SCAN", "program": "dft", "energy_above_hull_meV_per_atom": 98, "magnetic_order": "antiferromagnetic"}, "notes_on_the_results": {"notes": ["By Löwdin's projections in the DFT code, Pt's d orbitals hold 8.95 electrons, and dxy + dx²−y² − (dxz + dyz)/2 − dz² is +0.06, with z along the axis of Vzz. These counts move charge from anions to cations, so they compare only between sites with like neighbours, and to about 0.03 electron. A positive imbalance makes Vzz more positive, but uneven p orbitals, which aren't counted, often outweigh it.", "The gradient at Pt is what is left of large parts that cancel.", "At Ti1, Ti2 and Mo, a coarser mesh of k-points may change the gradient by up to a quarter, or by 0.04 × 10²¹ V/m² where it is small.", "The gradients are those of the magnetic state, whose order, uneven filling of the orbitals or slight distortion can give a site a gradient or an asymmetry that the structure's symmetry forbids. Where it makes a site's atoms differ, the largest is given. Vzz runs from −1.32 to −1.28 at Ti2. An NQR line leaves out the hyperfine field of that order, which would split it.", "The remaining notes are on the crystal's structure and ground state.", "In its magnetic order, a distortion strains the crystal by up to 0.3%, which is averaged out in the structure that is given."]}, "run_times": {"this_property": ["r²SCAN single point with electric field gradients (16 atoms, 800 k-points, spin-polarised): 4.2 min on 16 vCPUs (Intel Xeon).", "r²SCAN single point with electric field gradients on a coarser k-mesh as a check (16 atoms, 400 k-points, spin-polarised): 80 s on 16 vCPUs (Intel Xeon).", "r²SCAN single point (16 atoms, 400 k-points, spin-polarised): 59 s on 16 vCPUs (AMD EPYC).", "Together these used 1.7 vCPU-hours."]}}